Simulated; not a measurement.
{"film": "amorphous InGaZnO₄ of low density (4.75 g/cm³)", "defect": "one added O", "series": "Added O atoms in amorphous InGaZnO₄ of low density (4.75 g/cm³), from site to site", "method": "Plane-wave PAW DFT in our DFT code, at the one k-point (¼, ¼, ¼) and at the film's own fixed lattice. r²SCAN found the structures, with the middle of a smooth cutoff at 330 eV in the searches and then at 540 eV. HSE06, DD-PBE0 and HISS are single points at those structures, at 510 eV. DD-PBE0 has 1/ε∞ = 0.337 of exact exchange, by the film's calculated ε∞, and HISS is a double range-separated hybrid. An even number of electrons was relaxed without spin, and then tested for a lower magnetic state in r²SCAN, but in the hybrids only at a peroxide's saddles with a narrow gap. \"HSE06, relaxed\" is no single point, but has each structure converged again in HSE06. At each charge DFT relaxed starting structures about the site. Where a first round of those gave a form of the wanted sort, with an even number of electrons, a learned potential proposed more. The lowest form of that sort was taken, which needn't be the lowest in the cell. Where hops were searched, it then settled, step by step, into any lower minimum that it reaches with its charge kept, either over less than 0.2 eV or, if that minimum is no hop away, by a way no higher than its lowest hop. The film wasn't annealed about it. At −2 the added O is an oxide ion like the rest, and is taken to be the one that is left over when all O are matched to the perfect film's sites by the least movement. At 0 two O are bonded, as a peroxide. The first starts lay within about 3.5 Å of the chosen O, and were followed wherever they relaxed to. The charge −1, which has one hole within 4.2 Å of the added O, was searched from their forms. A single hole counts as trapped if two atoms have at least 0.45 of its spin in r²SCAN, by Hirshfeld's moments. r²SCAN tends to spread a hole, and to distort the film too little about it. It may find none where a hybrid would, and the hybrids' single points may bind one too weakly. That, or a missed form, would make the correlation energy U too low. So a hole was also relaxed in HSE06 directly, with the metals pushed back from one O near the defect, and the spin set there. It began from r²SCAN's lowest minimum, or from the form with no hole, and r²SCAN's starts may include its result. In \"HSE06, relaxed\", levels and comparisons between sites take the lower of the two forms, unless that hole went over 4.2 Å away. Where it's over 0.1 eV the lower, those comparisons leave out the other methods' values that involve this charge, as a film's means always do. They leave out those values in every method where HSE06's hole didn't stay at the defect, and r²SCAN's lies over 0.2 eV above one that spread or went elsewhere. A formation energy has the Fermi level at the same method's conduction edge, counts O from ½O₂ at rest, and has Kumagai and Oba's correction for a charge's images. A level (q/q′) is the Fermi level at which those charges' lowest forms tie. Unless they say otherwise, levels are counted from the same method's conduction edge in the perfect cell, with its atoms at rest, so a positive one is in the band. The valence edge is that cell's highest filled level, and a level under it means that the holes would rather be in the band. Two charges' forms may lie at different places, and what is calculated from both then includes the energy of that move. The edges are from a 2×2×2 mesh through Γ. Electrons that spread over more than a quarter of the atoms are the band's, and give no value. Atoms' charges and spins, lengths and harmonic wavenumbers are r²SCAN's, the last with all but the defect's own atoms held. A free energy adds the ideal gases, those atoms' modes and an O₂'s spin states, less the chosen O's three modes for each O of the film that those atoms include or replace, and no other change in the film's vibrations or edges. To see whether the glass itself had relaxed, each of r²SCAN's forms was undone and relaxed, which can miss a gain. A form one hop away wasn't, and may include one. It's the end of a hop that was recorded, and others may end lower. In, Ga and Zn count as bonded to O, F or N within 2.65, 2.35 and 2.5 Å, and to Cl within 0.35 more. Two anions are bonded within 2.1 Å, or 2.3 with Cl. A metal's count of O leaves out an added O₂. Its bond to O is broken or made if it passes that length by 0.15 Å on both sides. Coordinates are in Å from the middle of the defect's anions, or from the O that has most of a lone hole, as are a form's distances to the chosen site and to other forms. The film's change leaves out any atom that is added or taken out, with its bonds.", "film's_making": "The film is modelled by 8 cubic, periodic and stoichiometric cells of 168 atoms, with no surface and no hydrogen of their own. A learned potential cooled each from a melt, at 10 K/ps from 1,900 to 700 K, in a swollen box that it then released, which left it less dense, with wider voids. r²SCAN relaxed the cells to zero pressure, though a cube keeps a shear stress of about 1 GPa, and aged them: it put a vacancy (neutral, and +2) or a proton at each O, or a hydride beside each metal atom, relaxed, undid that and relaxed again, and kept any form that was over 0.04 eV lower with no O–O or metal–metal bond. A wider search can still find lower ones. A sputtered or ALD film isn't made so, and its structure may differ.", "known_errors": "At 30 sites of ten such defects in three compositions, r²SCAN's search was repeated with up to twice the starts and other random shakes. Of their 55 forms, 51 kept their energy within 0.05 eV. The other four differed by 0.3 to 0.5 eV (20 to 35% of r²SCAN's mean gap), two each way, so a search can miss a lower form. In cells four times as large, relaxed again in r²SCAN at the lower cutoff and with no new search, 55 formation energies moved by 0.13 eV, and 39 levels by 0.12 (root mean squares; both about 9% of that gap). Those of charged added O, of two holes and of two trapped electrons moved by up to 0.5. At the same structures, 16 r²SCAN levels differed in VASP by 0.04 eV, and 47 formation energies by 0.08 (root mean squares; 3 and 6% of that gap). From each method's conduction edge, 27 two-electron levels of added O, and of N, F or Cl in an O's place, lay on average 0.60 eV higher in r²SCAN than in the RPA with G₀W₀'s edge, and 0.42 higher in HSE06 (20 and 14% of G₀W₀'s gap). DD-PBE0's and HISS's differed from the RPA's by 2 and 4% of it (root mean squares).", "lab_check": "No energy or level of this defect in an amorphous film was compared with a measurement, so those and their trends with composition are unchecked. We found no sound measured energy of a peroxide of In, Ga or Zn. In crystals, the enthalpies of making Li₂O₂, SrO₂ and BaO₂ from their metals' oxides and O₂ were compared with measured ones, at 298 K and with r²SCAN's harmonic modes. HSE06's were too high by 0.29 eV for each added O (a root mean square; 49% of their size), which misses our bar of 0.2 eV, DD-PBE0's by 49%, HISS's by 41% and r²SCAN's by 27%. HSE06's changes between metals were off by 17% of the measured changes, within our bar of 50%. HSE06's gap of amorphous InGaZnO₄ is 21% under measured ones, and DD-PBE0's and HISS's are 8 to 9% over.", "cell": {"atoms": "In24 Ga24 Zn24 O96", "side_Å": 13.65, "film's_density_g/cm³": 4.75}, "site": "cell 3, site 119, an O that was chosen at random, apart from its cell's others", "cell's_gap_eV": {"r²SCAN": 1.5, "HSE06": 2.6, "DD-PBE0": 4.14, "HISS": 3.46, "HSE06, relaxed": 2.64}, "calculated_static_permittivity_in_the_correction": 8.0, "charges": [{"charge": "0", "starting_structures": "45", "it_is": "a peroxide ion", "bonds": ["O–O at 1.476 Å"], "its_anions": [{"atom": "O", "its_metals_(and_how_many_O_each_has)": "Ga at 1.89 Å (4 O), In at 2.15 Å (6 O)", "Bader_charge_e": -0.76}, {"atom": "O", "its_metals_(and_how_many_O_each_has)": "Zn at 2.05 Å (4 O), In at 2.22 Å (6 O)", "Bader_charge_e": -0.66}], "from_the_chosen_site_Å": 3.33, "film's_change": {"furthest_move": "O by 1.24 Å", "move_over_0.5_Å": "2 O and 1 In", "bonds_broken": "2 In–O", "bonds_made": "1 In–O"}, "atoms_within_3.5_Å_xyz": "O -0.27 -0.66 0.19; O 0.27 0.66 -0.19; Ga 1.19 -1.68 0.83; Zn -0.77 2.12 0.79; In -2.42 -0.49 0.33; In -0.32 1.39 -2.21; O -2.01 0.10 -1.92; O 2.31 -0.42 1.60; O 1.69 -2.53 -0.71; O -0.14 1.86 2.55; O -2.79 1.49 0.63; O 1.22 0.03 -3.00; O -1.15 2.98 -0.88; Zn 1.27 0.49 3.03; O -2.05 -0.61 2.64; O 0.50 -2.73 2.12", "its_own_atoms'_wavenumbers_cm⁻¹": [895, 612, 393, 349, 240, 163], "formation_energy_eV": {"r²SCAN": 0.94, "HSE06": 1.04, "DD-PBE0": 1.03, "HISS": 0.96, "HSE06, relaxed": 1.03}, "to_add_for_a_free_energy_eV": {"against": "0.2 bar of O₂"}}, {"charge": "−1", "starting_structures": "10, of which 8 trapped their charge on other atoms", "its_anions": [{"atom": "O", "its_metals_(and_how_many_O_each_has)": "Ga at 2.06 Å (5 O), In at 2.14 Å (6 O), In at 2.34 Å (6 O), In at 2.55 Å (6 O)", "Bader_charge_e": -1.09, "spin": 0.36}], "atoms_with_at_least_0.1_of_the_hole's_spin": [{"atom": "O", "its_metals_(and_how_many_O_each_has)": "Ga at 1.92 Å (5 O), In at 2.09 Å (5 O), Zn at 2.36 Å (4 O)", "Bader_charge_e": -1.03, "spin": 0.5, "is_the_defect's_own_atom": false}, {"atom": "O", "its_metals_(and_how_many_O_each_has)": "Ga at 2.06 Å (5 O), In at 2.14 Å (6 O), In at 2.34 Å (6 O), In at 2.55 Å (6 O)", "Bader_charge_e": -1.09, "spin": 0.36, "from_the_first_Å": 2.33, "is_the_defect's_own_atom": true}], "from_the_chosen_site_Å": 5.31, "film's_change": {"furthest_move": "Zn by 1.43 Å", "move_over_0.5_Å": "1 Zn, 3 O and 1 Ga", "bonds_broken": "3 In–O, 1 Ga–O and 3 Zn–O", "bonds_made": "1 In–O, 2 Ga–O and 3 Zn–O"}, "atoms_within_3.5_Å_xyz": "O 0.00 0.00 0.00; Ga -0.77 1.05 -1.60; In 1.93 -0.83 0.39; O 0.43 -0.30 -2.27; In -0.92 -1.67 1.35; In -0.82 1.89 1.50; O -1.79 1.94 -0.34; O 0.40 -2.70 -0.03; O 0.84 -0.73 2.55; O -1.73 0.09 2.24; O 0.93 2.89 0.62; O 0.44 2.34 -2.19; In 0.82 -2.35 -2.12; O 3.24 0.84 0.46", "formation_energy_eV": {"r²SCAN": 0.01, "HSE06": 0.3, "DD-PBE0": -0.22, "HISS": 0.09, "HSE06, relaxed": 0.25}, "of_which_the_images'_correction_in_r²SCAN_eV": 0.1, "the_hole_as_it_relaxed_in_HSE06_directly,_with_that_method's_lengths_and_spins": {"its_anions": [{"atom": "O", "its_metals_(and_how_many_O_each_has)": "In at 2.07 Å (6 O), In at 2.28 Å (6 O), In at 2.36 Å (6 O)", "spin": 0.46}], "atoms_with_at_least_0.1_of_the_hole's_spin": [{"atom": "O", "its_metals_(and_how_many_O_each_has)": "Ga at 1.83 Å (4 O), In at 2.06 Å (5 O)", "spin": 0.47, "is_the_defect's_own_atom": false}, {"atom": "O", "its_metals_(and_how_many_O_each_has)": "In at 2.07 Å (6 O), In at 2.28 Å (6 O), In at 2.36 Å (6 O)", "spin": 0.46, "from_the_first_Å": 2.19, "is_the_defect's_own_atom": true}], "from_the_chosen_site_Å": 5.23, "from_the_other_charges'_forms_Å": {"0": 4.0, "−2": 0.2}, "film's_change": {"furthest_move": "Zn by 1.39 Å", "move_over_0.5_Å": "1 Zn, 3 O and 1 Ga", "bonds_broken": "3 In–O, 1 Ga–O and 2 Zn–O", "bonds_made": "1 In–O, 2 Ga–O and 2 Zn–O"}, "formation_energy_eV": {"HSE06, relaxed": 0.26}}}, {"charge": "−2", "starting_structures": "48", "it_is": "an oxide ion", "its_anions": [{"atom": "O", "its_metals_(and_how_many_O_each_has)": "Ga at 2.06 Å (5 O), In at 2.10 Å (6 O), In at 2.28 Å (6 O), In at 2.32 Å (6 O)", "Bader_charge_e": -1.28}], "from_the_chosen_site_Å": 5.25, "film's_change": {"furthest_move": "O by 1.45 Å", "move_over_0.5_Å": "6 O, 1 Zn and 1 Ga", "bonds_broken": "3 In–O, 1 Ga–O and 4 Zn–O", "bonds_made": "1 In–O, 3 Ga–O and 3 Zn–O"}, "atoms_within_3.5_Å_xyz": "O 0.00 0.00 0.00; Ga -0.80 0.87 -1.69; In 1.90 -0.82 0.33; In -0.92 -1.67 1.25; In -0.74 1.72 1.37; O -1.77 1.87 -0.42; O 0.86 -0.75 2.50; O 0.37 -2.73 -0.14; O -0.32 -0.61 -2.73; O -1.75 0.03 2.25; O 0.58 2.06 -2.18; O 0.97 2.86 0.55; In 0.71 -2.29 -2.22; O 3.27 0.81 0.41", "its_own_atoms'_wavenumbers_cm⁻¹": [534, 400, 332], "formation_energy_eV": {"r²SCAN": -1.38, "HSE06": -1.47, "DD-PBE0": -2.66, "HISS": -2.18, "HSE06, relaxed": -1.54}, "of_which_the_images'_correction_in_r²SCAN_eV": 0.49, "to_add_for_a_free_energy_eV": {"against": "0.2 bar of O₂"}}], "between_the_charges'_forms_in_r²SCAN_Å": {"0 and −1": 4.1, "0 and −2": 4.1, "−1 and −2": 0.1}, "levels_from_the_conduction_edge_eV": {"(0/−2)": {"r²SCAN": -1.16, "HSE06": -1.26, "DD-PBE0": -1.85, "HISS": -1.57, "HSE06, relaxed": -1.28}, "(0/−1)": {"r²SCAN": -0.93, "HSE06": -0.74, "DD-PBE0": -1.25, "HISS": -0.87, "HSE06, relaxed": -0.78}, "(−1/−2)": {"r²SCAN": -1.39, "HSE06": -1.78, "DD-PBE0": -2.44, "HISS": -2.27, "HSE06, relaxed": -1.78}}, "those_levels_over_the_valence_edge_eV": {"(0/−2)": {"r²SCAN": 0.34, "HSE06": 1.35, "DD-PBE0": 2.29, "HISS": 1.89, "HSE06, relaxed": 1.35}, "(0/−1)": {"r²SCAN": 0.57, "HSE06": 1.86, "DD-PBE0": 2.89, "HISS": 2.59, "HSE06, relaxed": 1.85}, "(−1/−2)": {"r²SCAN": 0.11, "HSE06": 0.83, "DD-PBE0": 1.7, "HISS": 1.19, "HSE06, relaxed": 0.85}}, "correlation_energy_U,_the_second_electron's_level_less_the_first's_eV": {"r²SCAN": -0.46, "HSE06": -1.04, "DD-PBE0": -1.19, "HISS": -1.4, "HSE06, relaxed": -1.0}, "stablest_of_these_charges_at_the_conduction_edge,_before_any_hop": {"r²SCAN": "−2", "HSE06": "−2", "DD-PBE0": "−2", "HISS": "−2", "HSE06, relaxed": "−2"}, "those_methods_agree_on_it": true, "notes": ["At charge 0, the film doesn't go back once the defect is undone, but in r²SCAN stays 0.13 eV over where it began.", "At charge −1, the film doesn't go back once the defect is undone, but in r²SCAN stays 0.19 eV over where it began.", "At charge −2, the film doesn't go back once the defect is undone, but in r²SCAN stays 0.19 eV over where it began.", "At charge −1, r²SCAN's search also reached a form that is 0.39 eV lower, but isn't counted, as it traps its charge on other atoms."], "note_on_the_runs": "A run of rough relaxations has up to four, with the time of all and the steps of the longest.", "run_times": ["rough r²SCAN relaxations of a search, in our DFT code, 41 runs (168 to 169 atoms): 122 to 1,607 s each on 4 vCPUs (AMD EPYC, Intel Xeon).", "relaxations with a learned potential, and not DFT, 2 runs (169 atoms): 7 s each on one shared H100.", "r²SCAN relaxation and single point, in our DFT code, 8 runs (168 to 169 atoms): 251 to 593 s each on 8 vCPUs (AMD EPYC, Intel Xeon).", "single points in HSE06, DD-PBE0, HISS, with the search for lower states, in our DFT code, 4 runs (169 atoms): 64 to 137 s each on one H100.", "HSE06 relaxation and single point, in our DFT code, 5 runs (169 atoms): 24 to 65 s each on one H100.", "r²SCAN force constants by finite differences, in our DFT code, 3 runs (168 to 169 atoms): 302 to 1,360 s each on 8 vCPUs (AMD EPYC, Intel Xeon).", "the molecule O₂ in each method, in our DFT code (2 atoms): 75 s on one H200.", "rough r²SCAN relaxations of a search, in our DFT code (168 atoms): 65 s on 8 vCPUs (AMD EPYC).", "single points in HSE06, DD-PBE0, HISS, with the search for lower states, in our DFT code (168 atoms): 40 s on one H200.", "HSE06 relaxation and single point, in our DFT code (168 atoms): 25 s on one H200.", "single points in r²SCAN, HSE06, DD-PBE0, HISS, with the search for lower states, in our DFT code (168 atoms): 146 s on one H200.", "single points in HSE06, with the search for lower states, in our DFT code (168 atoms): 39 s on one H200."]}